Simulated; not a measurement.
{"material": "perovskite LaScO₃, as a (001) film at −1% biaxial strain", "wanted": "its permittivity, soft modes and gap, as a capacitor's dielectric", "series": ["perovskite LaMO₃, as a (001) film at −1% biaxial strain: M changes", "perovskite LaScO₃, as a (001) film under biaxial strain: the strain changes", "perovskite AScO₃, as a (001) film at −1% biaxial strain: A changes"], "method": "Plane-wave PAW DFT in VASP 6.6.1 (a patched build, r10), at 0 K and without spin, in a neutral periodic cell, La₄Sc₄O₁₂. It has a cutoff of 600 eV, mostly the GW potentials, a correction for Pulay stress, and 16 k-points, moved a quarter of a step off Γ. The learned potential PET-MAD searched for distortions from 34 shaken starts, in 2 orientations, and PBEsol relaxed its lowest 2 minima and went on from the lowest. Each functional relaxed the atoms and the lattice itself, and went on downhill wherever a vibration at Γ was unstable, alone or with a strain, whose stiffness was taken from the learned potential. So only distortions with this cell's period were tried. The film is a bulk cell with no surfaces, which can stretch and shear out of its plane. Its strain is counted from the stress-free cell's lattice in the same functional, made cubic at its own volume, and is positive in tension. Force constants are by central differences: along all 57 directions in PBEsol, and along the soft and polar ones (9 in r²SCAN+rVV10 and 9 in the LDA) in the others, with PBEsol's between the rest. Optical permittivities and Born charges are by perturbation theory, which VASP doesn't have for meta-GGAs. So each permittivity that is labelled r²SCAN+rVV10 has that functional's structure and forces, but PBEsol's optical part and Born charges on that structure. For fields of 1 MV/cm, the atoms are relaxed at fixed strain under the field's forces on their zero-field Born charges, with the symmetry that the field leaves. Gaps are on a finer mesh through Γ. A hybrid's is for the r²SCAN+rVV10 structure, as PBEsol's gap there plus the hybrid's change from it on a coarse mesh. The dielectric-dependent hybrid is PBE0 with its share of exact exchange set to 1 over PBEsol's mean optical permittivity there.", "definitions": "Permittivities are relative and at fixed strain, for one domain with classical ions at 0 K, and have no part from moving walls, hopping defects or carriers. a, b and c are the conventional axes of the ideal perovskite structure, as this cell deforms them. Where it shears them, values along a, b and c are along the three perpendicular directions that lie nearest to them. A mean is a third of the trace. A numerical range is for every force constant being 0.1 eV/Å² stiffer or softer, and a permittivity is given as over a value where a direction that carries a dipole is too flat to resolve. The permittivity between two fields is the change in electric displacement over the change in field, each applied to the relaxed cell. An axis's soft mode is the lowest transverse vibration that gives at least a tenth of the ions' permittivity along it, or else the one that gives most. Where several give about a tenth, a slight change in the forces can change which that is. Even with no strain, a film's plane can split equal vibrations, and so their share. A negative frequency is an imaginary one. A polar distortion is one that allows a polarisation which the ions on their ideal sites wouldn't, and may be only a dopant's off-centring. Shifts are from the nearest ideal sites, less the anions' mean shift. Their polarisation has no part from the electrons, and includes that of the atoms that move around a dopant or vacancy, which isn't ferroelectricity. Space groups hold within 0.012 Å, and coordinations are Hoppe's effective ones. A cell's framework is the bonds of the cations on Sc's sites, up to 1.3 times each one's mean length. The cell counts as its phase while it keeps most of the ideal framework's bonds, gains few others, and keeps roughly its shape, so it may be tilted, distorted, or rebuilt around a dopant.", "known_errors": ["Against measurements, where the first method is judged by marks that were set beforehand. In these checks alone, a cell with any polar distortion counts as having a 1/ε of 0, since none of the measured crystals is ferroelectric.", "1/ε of zirconates, hafnates, scandates and like perovskites at room temperature, in r²SCAN+rVV10, PBEsol and the LDA: 22 values are off by a mean 10%, 13% and 11%, or with signs −2.5%, −8% and −2.3% (mark 20%). That passes.", "1/ε between undoped oxides or their axes, in r²SCAN+rVV10, PBEsol and the LDA: 20 changes are off by 23%, 24% and 26% of their mean size (mark 50%); the sign is right in 20, 20 and 20 of 20 (mark 80%). That passes. Scored again afterwards, with each polar cell's own permittivity: 20 changes are off by 24%, 26% and 26% of their mean size; the sign is right in 20, 19 and 20 of 20.", "Anatase's soft mode under strain, with no measurement on strained rutile, in r²SCAN+rVV10, PBEsol and the LDA: 3 changes are off by 113%, 121% and 62% of their mean size (mark 50%); the sign is right in 3, 3 and 3 of 3 (mark 100%). That misses.", "The permittivity in a field has no check against measurements for such oxides.", "Undoped oxides' soft modes at room temperature, in r²SCAN+rVV10, PBEsol and the LDA: 11 values are off by a mean 17%, 27% and 15%, or with signs −14%, −27% and −9% (mark 15%). That misses.", "Lattice constants from rutile to RuO₂, IrO₂ and SnO₂, in r²SCAN+rVV10, PBEsol and the LDA: 6 changes are off by 10%, 17% and 16% of their mean size (mark 20%); the sign is right in 6, 6 and 6 of 6 (mark 100%). That passes.", "Undoped oxides' lattice constants at room temperature, in r²SCAN+rVV10, PBEsol and the LDA: 12 values are off by a mean 0.2%, 0.3% and 1.2%, or with signs −0.2%, −0.3% and −1.2% (mark 0.5%). That passes.", "Undoped oxides' optical permittivity, which for the first method is PBEsol's on its structure, in r²SCAN+rVV10, PBEsol and the LDA: 7 values are off by a mean 15%, 16% and 15%, or with signs 15%, 16% and 15% (mark 10%). That misses.", "Undoped oxides' gaps, mostly optical ones, in HSE06, the dielectric-dependent hybrid, r²SCAN+rVV10, PBEsol and the LDA: 18 values are off by a mean 8%, 6%, 29%, 42% and 40%, or with signs −2.6%, 3.0%, −29%, −42% and −40% (mark 10%); 11 changes are off by 38%, 20%, 38%, 48% and 43% of their mean size (mark 50%); the sign is right in 10, 11, 10, 9 and 10 of 11 (mark 80%). That passes.", "A ferroelectric cell's permittivity is that of one frozen domain. So a dopant or strain that makes it more polar can lower it here, and yet raise it at room temperature, by bringing the Curie point nearer. No such permittivity has a check against measurements.", "A finer k-mesh moved a soft mode's force constant by up to 0.1 eV/Å² in rutile, anatase and SrTiO₃, which is about 3% of a permittivity of 100, and 30% of one of 1,000. Equivalent axes can differ by as much. Four cases were repeated whole on finer meshes, which moved their gaps by under 1%.", "In the first 63 repeats in Quantum ESPRESSO, with other potentials, PBEsol's 1/ε differed by a median 3%. Soft crystals differed more: KTaO₃'s permittivity was about 330 here and 2,500 there, and BaO's 109 and 75.", "The learned potential slightly favours polar forms. Of the first 135 cells that were searched again from another seed, two ended lower, by 1 and 4 meV per formula unit. "], "static_permittivity_normal_to_the_film": {"r²SCAN+rVV10": 30.6, "PBEsol": 32.5, "LDA": 30.5}, "static_permittivity_along_a_b_c": {"r²SCAN+rVV10": [27.0, 28.0, 30.6], "PBEsol": [28.3, 30.5, 32.5], "LDA": [26.8, 28.9, 30.5]}, "mean_static_permittivity": {"r²SCAN+rVV10": 28.5, "PBEsol": 30.4, "LDA": 28.7}, "optical_permittivity_along_a_b_c": {"PBEsol on the r²SCAN+rVV10 structure": [5.14, 5.0, 5.14], "PBEsol": [5.14, 4.98, 5.14], "LDA": [5.16, 5.01, 5.16]}, "normal to the film": {"static_permittivity's_numerical_range": {"r²SCAN+rVV10": [30.1, 31.2], "PBEsol": [31.9, 33.2], "LDA": [30.0, 31.0]}, "permittivity_between_fields_of_±1_MV_per_cm": {"r²SCAN+rVV10": 30.5, "PBEsol": 32.8, "LDA": 30.8}, "polarisation_gained_in_each_field_uC_per_cm2": {"r²SCAN+rVV10": [2.61, 2.61], "PBEsol": [2.81, 2.81], "LDA": [2.64, 2.64]}, "energy_stored_in_each_field_J_per_cm3": {"r²SCAN+rVV10": [1.3, 1.3], "PBEsol": [1.42, 1.42], "LDA": [1.34, 1.34]}}, "soft_mode_along_a_b_c_per_cm": {"r²SCAN+rVV10": [166, 146, 166], "PBEsol": [161, 139, 161], "LDA": [167, 146, 167]}, "its_share_of_the_ions'_permittivity": {"r²SCAN+rVV10": [0.2, 0.56, 0.36], "PBEsol": [0.24, 0.58, 0.33], "LDA": [0.25, 0.57, 0.31]}, "the_cell's_lowest_and_highest_optical_vibration_per_cm": {"PBEsol": [91, 672]}, "gap_eV": {"r²SCAN+rVV10": 4.52, "PBEsol": 3.94, "LDA": 3.89, "HSE06": 5.88, "dielectric-dependent hybrid": 6.06}, "dielectric-dependent_hybrid's_share_of_exact_exchange": 0.196, "space_group": {"r²SCAN+rVV10": "P2_1/m", "PBEsol": "P2_1/m", "LDA": "P2_1/m"}, "a_b_c_A": {"r²SCAN+rVV10": [4.001, 4.001, 4.077], "PBEsol": [3.987, 3.987, 4.064], "LDA": [3.953, 3.953, 4.03]}, "angles_deg": {"r²SCAN+rVV10": [90.0, 89.0, 90.0], "PBEsol": [90.0, 88.8, 90.0], "LDA": [90.0, 88.9, 90.0]}, "volume_per_formula_unit_A3": {"r²SCAN+rVV10": 65.25, "PBEsol": 64.57, "LDA": 62.96}, "mean_polar_shift_of_Sc_along_a_b_c_A": {"r²SCAN+rVV10": [0.0, 0.0, 0.0], "PBEsol": [0.0, 0.0, 0.0], "LDA": [0.0, 0.0, 0.0]}, "mean_angle_at_the_anions_that_join_octahedra_deg": {"r²SCAN+rVV10": 148.8, "PBEsol": 148.1, "LDA": 148.5}, "as_a_film": {"normal_along_a_b_c": [-0.01, 0.0, 1.0], "mean_stress_in_the_plane_GPa": {"r²SCAN+rVV10": -3.1, "PBEsol": -2.9, "LDA": -3.1}, "energy_over_the_stress-free_cell_meV_per_formula_unit": {"r²SCAN+rVV10": 12.4, "PBEsol": 11.3, "LDA": 11.4}}, "what_explains_them_in_r²SCAN+rVV10": {"by_element": {"La": {"mean_bond_A": 2.512, "shortest_bond_A": 2.369, "coordination": 6.7, "largest_shift_A": 0.26, "mean_PBEsol_born_charge_along_a_b_c_e": [4.3, 3.98, 4.33]}, "Sc": {"mean_bond_A": 2.089, "shortest_bond_A": 2.072, "coordination": 6.0, "largest_shift_A": 0.0, "mean_PBEsol_born_charge_along_a_b_c_e": [4.1, 4.06, 4.01]}, "O": {"largest_shift_A": 0.58, "mean_PBEsol_born_charge_along_a_b_c_e": [-2.8, -2.68, -2.78]}}, "framework's_bonds": {"ideal": 24, "lost": 0, "new": 0}, "valence_edge": {"over_the_mean_potential_at_the_oxygen_cores_eV": 121.54, "elements'_shares": {"O": 0.95}}, "conduction_edge": {"over_the_mean_potential_at_the_oxygen_cores_eV": 126.06, "elements'_shares": {"Sc": 0.58, "La": 0.37}}}, "changes": {"from": "perovskite LaScO₃, as a (001) film at 0% biaxial strain", "1000 over the static permittivity normal to the film": {"r²SCAN+rVV10": -1.0, "PBEsol": -1.5, "LDA": -1.2, "methods_agree_on_the_sign": "yes"}, "1000 over the mean static permittivity": {"r²SCAN+rVV10": 1.4, "PBEsol": 1.3, "LDA": 1.4, "methods_agree_on_the_sign": "yes"}, "the permittivity between fields of ±1 MV/cm normal to the film": {"r²SCAN+rVV10": 1.0, "PBEsol": 1.6, "LDA": 1.3, "methods_agree_on_the_sign": "yes"}, "the gap, in eV": {"r²SCAN+rVV10": 0.01, "PBEsol": 0.01, "LDA": 0.0, "HSE06": 0.01, "dielectric-dependent hybrid": -0.01, "methods_agree_on_the_sign": "too close to tell"}}, "second_code": {"method": "PBEsol in Quantum ESPRESSO 7.5, with PseudoDojo's norm-conserving potentials at 100 Ry, on VASP's PBEsol structure and k-points. It has its own optical permittivity, Born charges and forces, with the ions free only along VASP's responses to fields. A negative inverse means that this structure is unstable there.", "1000_over_each_principal_static_permittivity": {"VASP": [30.4, 32.8, 35.8], "Quantum ESPRESSO": [30.5, 32.6, 35.6]}, "mean_optical_permittivity": {"VASP": 5.09, "Quantum ESPRESSO": 5.06}, "its_pressure_less_VASP's_GPa": -0.4}, "r²SCAN+rVV10_structure": {"cell_A": [[4.073, 0.0, 4.076], [-3.929, 0.0, 4.076], [0.0, -8.002, 0.0]], "fractional_positions": {"La": "0.9577 0.0110 0.5000; 0.0423 0.9890 0.0000; 0.4562 0.4913 0.5000; 0.5438 0.5087 0.0000", "Sc": "0.0000 0.5000 0.7500; 0.0000 0.5000 0.2500; 0.5000 0.0000 0.7500; 0.5000 0.0000 0.2500", "O": "0.0293 0.5975 0.5000; 0.9707 0.4025 0.0000; 0.2042 0.2042 0.6974; 0.5323 0.9023 0.5000; 0.2042 0.2042 0.3026; 0.4677 0.0977 0.0000; 0.2955 0.7048 0.8001; 0.2955 0.7048 0.1999; 0.7045 0.2952 0.6999; 0.7958 0.7958 0.8026; 0.7045 0.2952 0.3001; 0.7958 0.7958 0.1974"}}, "run_times": ["a search with the learned potential PET-MAD, 2 runs (20 atoms): 51 to 70 s each on 16 vCPUs (AMD EPYC).", "PBEsol permittivity and Born charges by perturbation theory in Quantum ESPRESSO (20 atoms): 2,363 s on 16 vCPUs (AMD EPYC).", "PBEsol forces on displaced atoms in Quantum ESPRESSO, 3 runs (20 atoms): 433 to 513 s each on 16 vCPUs (AMD EPYC)."]}